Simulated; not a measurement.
{"formula": "CaFe3Si4O12", "space_group": "C2", "property": "effective masses", "method": {"name": "r²SCAN+U without spin–orbit coupling or phonons, as the bare bands' conductivity masses, averaged over each edge's carriers at 300 K", "program": "The DFT code and BoltzTraP2 26.3.1"}, "notes": ["A carrier's mass is the harmonic mean over directions.", "The distance to the next band is the least at one k-point, among the states within 0.1 eV of the edge.", "The moments are held in their order, which a real crystal may have lost at 300 K. Another order, even of nearly the same energy, can halve or double a heavy mass.", "Values are capped at 50 mₑ. A heavier mass is only rough, and the interpolation's noise can make it far too light.", "These masses can depend strongly on the U, and with the same U two codes differed by a quarter in one of our tests. Real carriers in such a crystal may hop as small polarons, which are left out.", "The remaining notes are on the crystal's structure and ground state.", "In our tests on oxides, the gap in r²SCAN with a U missed measured ones by 0.5 eV on average, and was about as often too wide as too narrow.", "r²SCAN+U can choose the wrong magnetic order, or give one to a crystal that really has none."], "caution": "Some of these results are doubtful; see the notes after them.", "values": {"electron_mass_mₑ": 1.7, "electron_masses_by_direction_mₑ": {"at 8° from [10−1]": 1.6, "along b": 1.6, "at 26° from [101]": 2.1}, "electron_density_of_states_mass_mₑ": 1.2, "effective_density_of_conduction_states_at_300_K_per_cm3": 3.2e+19, "distance_to_the_next_conduction_band_of_its_spin_eV": 0.05, "hole_mass_mₑ": 36, "hole_masses_by_direction_mₑ": {"along c": 12, "normal to the bc plane": "over 50", "along b": "over 50"}, "hole_density_of_states_mass_mₑ": 15, "effective_density_of_valence_states_at_300_K_per_cm3": 1.4e+21, "distance_to_the_next_valence_band_of_its_spin_eV": 0.36}, "structure": {"cell": {"a": 9.795, "b": 9.069, "c": 5.246, "beta": 106.13}, "sites": [["Ca", "2a", 0, 0.0016, 0], ["Fe", "2a", 0, 0.6129, 0], ["Fe", "2b", 0, 0.4415, 0.5], ["Fe", "2b", 0, 0.7994, 0.5], ["Si", "4c", 0.2042, 0.2898, 1.0015], ["Si", "4c", 0.2087, 0.1099, 0.51], ["O", "4c", 0.1185, 0.4378, 0.8825], ["O", "4c", 0.1195, 0.615, 0.4034], ["O", "4c", 0.1249, 0.7958, 0.9086], ["O", "4c", 0.138, 0.954, 0.4193], ["O", "4c", 0.1473, 0.221, 0.2477], ["O", "4c", 0.1507, 0.1669, 0.7597]], "relaxed_in": "r²SCAN+U (U = 2.5 eV on Fe)", "starting_structure": "a calculated one from the Materials Project"}, "ground_state": {"method": "r²SCAN+U", "program": "dft", "energy_above_hull_meV_per_atom": 7, "magnetic_order": "antiferromagnetic"}, "notes_on_the_results": {"notes": ["Holes: 12.2 mₑ along c, 1200 normal to the bc plane and 1200 along b, with a harmonic mean of 36.0. Their density-of-states mass, with all bands and valleys, is 14.8 mₑ. At the edge's own wavevector, the next band of its spin lies 0.44 eV lower. Among the states within 0.1 eV of the edge, that vertical distance falls to about 0.36 eV.", "The magnetic cell is twice as large as the crystal's primitive cell. That folds the bands, so the next band can be the same one, brought from another wavevector."], "on_the_method": {"known_error": "We have no test on magnets or on bands as narrow as its holes', whose masses depend strongly on the functional and the U, and whose real carriers often hop as small polarons."}}, "run_times": {"this_property": ["r²SCAN+U single point with band energies, 5 runs (40 atoms, 84 k-points, spin-polarised): from 1.7 min (bands at 44 k-points) to 6.7 min (bands at 320 k-points) on 16 vCPUs (AMD EPYC), summing to 18 min.", "BoltzTraP2, band interpolation and Boltzmann transport (40 atoms, 12 bands, 165 irreducible k-points): 6 s on 4 vCPUs (AMD EPYC).", "Together these used 4.9 vCPU-hours."]}}